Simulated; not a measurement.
{"formula": "KC4O2F2", "space_group": "P2/c", "property": "band gap", "method": {"name": "HSE06, without phonons or spin–orbit coupling, but for the values that name the coupling", "program": "dft", "known_error": "In our tests on crystals other than halides to which it gave 4 to 6 eV, HSE06 missed 14 measured band gaps by 0.4 eV on average, nearly always too narrow, and 28 edges of absorption by as much, either way."}, "notes": ["HSE06's band edges were sought on its k-mesh, at points where the ground state's bands lie at or near their edges, and where its own levels pointed to a narrower gap. So a place that symmetry doesn't fix is usually taken from those bands, and is only rough.", "Coordinates of k are in the reciprocal axes of the conventional cell."], "values": {"band_gap_eV": 5.28, "gap_type": "indirect, but nearly direct", "valence_top_at": "near k = (0.33, 0, −0.33)", "conduction_bottom_at": "Γ", "least_direct_gap_eV": 5.29, "least_direct_gap_at": "Γ", "band_gap_with_spin_orbit_eV": 5.28}, "structure": {"cell": {"a": 7.166, "b": 10.831, "c": 7.077, "beta": 111.64}, "sites": [["K", "4g", 0.2372, 0.1129, 0.0284], ["C", "4g", 0.3039, 0.175, 0.5708], ["C", "4g", 0.3144, 0.4058, 0.5967], ["C", "4g", 0.4058, 0.4826, 0.1734], ["C", "4g", 0.4061, 0.2942, 0.6706], ["O", "4g", 0.1663, 0.1339, 0.6226], ["O", "4g", 0.368, 0.1274, 0.445], ["F", "4g", 0.1358, 0.4085, 0.4434], ["F", "4g", 0.3157, 0.3757, 0.0985]], "relaxed_in": "r²SCAN", "starting_structure": "a calculated one from the Materials Cloud three-dimensional crystals database, as copied in the data set Massive Atomic Diversity"}, "ground_state": {"method": "r²SCAN", "program": "dft", "energy_above_hull_meV_per_atom": 255, "band_gap_eV": 4.29, "magnetic_order": "none"}, "notes_on_the_results": {"notes": ["Spin–orbit coupling doesn't change the gap in r²SCAN on this structure, and so is taken not to change HSE06's."]}, "run_times": {"this_property": ["HSE06 single point with band energies (36 atoms, 12 k-points, bands at 6 k-points): 23 s on 16 vCPUs (AMD EPYC).", "r²SCAN+SOC single point with band energies (36 atoms, 24 k-points, with a search for the band edges over many further k-points): 24 s on 16 vCPUs (AMD EPYC).", "Together these used 13 vCPU-minutes.", "Of these, the runs added for a study of the band edges with spin–orbit coupling (methods run: r²SCAN+SOC) used 6.4 vCPU-minutes.", "A calculation may also rest on runs that weren't added for it."]}}